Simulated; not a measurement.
{"formula": "Cs3TlF6", "space_group": "I4/mmm", "property": "band gap", "method": {"name": "HSE06, without phonons or spin–orbit coupling, but for the values that name the coupling", "program": "dft", "known_error": "In our tests on ten ionic halides to which it gave 4 to 6 eV, HSE06 was 1.1 to 2.6 eV narrower than the measured band gap."}, "notes": ["HSE06's band edges were sought on its k-mesh, at points where the ground state's bands lie at or near their edges, and where its own levels pointed to a narrower gap. So a place that symmetry doesn't fix is usually taken from those bands, and is only rough.", "The change that spin–orbit coupling makes to the gap is from HSE06 made self-consistent with it.", "Coordinates of k are in the reciprocal axes of the conventional cell.", "The remaining notes are on the crystal's structure and ground state.", "A real form can lie above another if it is made at high pressure or temperature. DFT can also misrank two forms, as r²SCAN puts rutile above anatase, and hcp Co above bcc."], "structure": {"cell": {"a": 6.884, "c": 10.311}, "sites": [["Cs", "2a", 0, 0, 0], ["Cs", "4d", 0, 0.5, 0.25], ["Tl", "2b", 0, 0, 0.5], ["F", "4e", 0, 0, 0.2795], ["F", "8j", 0.1905, 0.5, 0]], "relaxed_in": "r²SCAN", "starting_structure": "a calculated one from the Materials Project"}, "values": {"band_gap_eV": 5.12, "gap_type": "indirect", "valence_top_at": "zone-boundary point k = (0.5, 0.5, 0)", "conduction_bottom_at": "Γ", "least_direct_gap_eV": 5.91, "least_direct_gap_at": "near k = (0.13, 0.07, 0)", "band_gap_with_spin_orbit_eV": 5.1, "least_direct_gap_with_spin_orbit_eV": 5.88}, "ground_state": {"method": "r²SCAN", "program": "dft", "energy_above_hull_meV_per_atom": 66, "band_gap_eV": 3.92, "band_gap_with_spin_orbit_eV": 3.9, "magnetic_order": "none"}, "notes_on_the_results": {"notes": ["The remaining notes are on the crystal's structure and ground state.", "The crystal lies 66 meV per atom above another structure of this formula, one from OQMD in space group P2_1/c."]}, "run_times": {"this_property": ["HSE06 single point with band energies, 2 runs (10 atoms): 12 s (16 k-points, bands at 1 k-point) and 13 s (3×3×3 k-mesh, bands at 5 k-points) on 16 vCPUs (AMD EPYC).", "HSE06+SOC single point with band energies (10 atoms, 16 k-points, bands at 1 k-point): 54 s on 16 vCPUs (AMD EPYC).", "Together these used 21 vCPU-minutes."]}}